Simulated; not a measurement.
{"formula": "YAgO2", "space_group": "R-3m", "property": "relaxed structure and formation energy", "method": {"name": "r²SCAN", "program": "dft", "known_error": "On oxides and halides in our tests, it missed measured formation enthalpies by 0.07 eV per atom and volumes by 1% on average. Its competing phases and elements may have used any of our builds. Put on one zero, their energies agreed within 0.13 meV per atom in nine of ten, but about one magnetic run in fifty ended in another state."}, "notes": ["A learned potential took the relaxation's first steps, and DFT finished it. No distortion of lower symmetry was looked for, except any that an order of spins or orbitals brings, so the crystal may be unstable against one.", "The hull is built from a list of measured and predicted phases of these elements, in the same method. Most of those were relaxed by a learned potential and then loosely by DFT, which in a few left the potential's cell as it was.", "In our tests the cohesive energies of 22 transition metals missed by 0.4 eV per atom on average, and a compound carries its elements' errors in proportion.", "The formation energy is relative to fcc Ag, hcp Y (ferromagnetic in r²SCAN, unlike the real metal; the moments lower that metal by about 40 meV per Y atom) and O₂ molecules.", "r²SCAN puts Cu's and Ag's filled d levels too high, so such a compound's gap is typically 0.8 to 1.5 eV too narrow, and can close."], "structure": {"cell": {"a": 3.504, "c": 18.614}, "sites": [["Ag", "3a", 0, 0, 0], ["Y", "3b", 0, 0, 0.5], ["O", "6c", 0, 0, 0.1106]], "relaxed_in": "r²SCAN", "before_relaxation": {"source": "a calculated one from the Open Quantum Materials Database", "space_group": "R-3m", "cell": {"a": 3.495, "c": 18.746}, "sites": [["Ag", "3a", 0, 0, 0], ["Y", "3b", 0, 0, 0.5], ["O", "6c", 0, 0, 0.1103]]}}, "values": {"formation_energy_eV_per_atom": -2.481, "energy_above_hull_meV_per_atom": 0, "cohesive_energy_eV_per_atom": 5.65, "band_gap_eV": 2.86, "gap_is_direct": false, "least_direct_gap_eV": 3.53, "density_g_per_cm3": 5.76, "volume_Å3_per_atom": 16.49, "magnetic_order": "none", "dimensions_of_bonding": 3, "is_polar": false, "nearest_neighbours_Å": {"Ag–O": 2.06, "Y–O": 2.28}, "neighbours": {"Ag": "2 O at 2.06 Å (180° apart)", "Y": "6 O at 2.28 Å [YO₆ octahedron, angles 79 to 101°]", "O": "1 Ag at 2.06 Å and 3 Y at 2.28 Å"}, "shortest_distances_of_other_pairs_Å": {"Ag–Ag": 3.5, "Y–Y": 3.5, "Ag–Y": 3.7}, "lowest_mixture_of_other_formulas": [{"formula": "Y2O3", "space_group": "Ia-3", "share_of_atoms": 0.625, "formation_energy_eV_per_atom": -3.871, "structure_is_from": "the Materials Project"}, {"formula": "Ag2O", "space_group": "Pn-3m", "share_of_atoms": 0.375, "formation_energy_eV_per_atom": -0.148, "structure_is_from": "the Materials Project"}], "energy_above_that_mixture_meV_per_atom": -6}, "notes_on_the_results": {"notes": ["Through its 6 O, Y shares edges with 6 Y. That count leaves out Ag.", "Another structure of this formula, one from the Materials Project in space group P6_3/mmc, is level with the crystal, and has nearly the same volume.", "The relaxed crystal is itself among the listed phases, one built by analogy with a form of SmAgO₂.", "No moments survive from a start with parallel spins.", "The band gap is indirect, from the zone-boundary point k = (0.5, 0, 0.5) to Γ. The least direct gap lies at the zone-boundary point k = (0.5, 0, 0.5). Here k is in the reciprocal axes of the conventional cell."]}, "run_times": {"relaxation_and_ground_state": ["The learned potential PET-MAD, first guess at the structure, which DFT may not use (4 atoms): 17 s on 4 vCPUs (AMD EPYC).", "r²SCAN single point, 2 runs (4 atoms): 5 s (196 k-points, spin-polarised) and 5 s (578 k-points) on 4 vCPUs (AMD EPYC).", "r²SCAN relaxation (4 atoms, 196 k-points, 4 steps): 5 s on 4 vCPUs (AMD EPYC).", "r²SCAN single point with band energies, 2 runs (4 atoms, 196 k-points): 6 s (bands at 99 k-points) and 6 s (bands at 16 k-points) on 4 vCPUs (AMD EPYC).", "Together these used 2.9 vCPU-minutes."]}}